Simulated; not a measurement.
{"material": "amorphous Ga₀.₇Zr₀.₃O₁.₆₅ on 4H-SiC", "family": "amorphous insulators on GaN and silicon carbide", "design": {"channel": "4H-SiC", "host": "Ga", "guest": "Zr", "share": 0.3, "nitrogen": 0}, "what": "one periodic stack of amorphous Ga₀.₇Zr₀.₃O₁.₆₅ and 4H-SiC(0001), with two interfaces", "formula": "Ga28Zr12C120H24O78Si120", "method": "Quenched from the melt with the learned potential PET-MAD, and partly relaxed in r²SCAN with the channel's inner planes held. The barriers use this stack's line-up, HSE06 edges for the channel, and dielectric-dependent PBE0 edges for the vibrating glass. The channel is two mirrored halves, whose backs are capped with hydrogen and face each other across a gap.", "check_against_measurements": {"summary": "Barriers for holes were compared with 18 photoemission values from three groups, mostly of simple oxides on GaN. A change of insulator within one group's values was 0.63 eV off, against 1.03 eV for predicting no change, but among the metal oxides alone it was hardly better than predicting no change. Barriers for electrons failed the same check (1.6 eV off, no better than no change), and oxynitrides, the interface's own dipole and the other properties are unchecked.", "properties": {"barrier for holes": {"bar": "missed, with an error in a change of 0.63 eV, where 0.5 was allowed and predicting no change gives 1.03", "least_change_taken_as_resolved": "0.65 eV"}}, "failed": {"barrier for electrons": "an error in a change of 1.63 eV, against a bar of 0.50 and 1.60 for predicting no change"}}, "known_limit": "Against 12 measured cases on GaN and SiC, ten of this method's conduction edges were within about 0.8 eV, as often high as low. MgO's was about 3 eV too low, and that of an oxide of Al and Ti 1.5 eV too high. So a change in the barrier for electrons between insulators was no better than predicting none.", "caveats": ["By our own rule, a cell is partly crystallised if its cations' strongest Bragg peak is over half a perfect crystal's. Glassy ones have 0.15 to 0.4 of it, and some lie between.", "The hybrid's gaps of these glasses can miss those of real films by about 2 eV either way. Silica's is 9.9 eV against a measured 8.9 (Afanas'ev and Stesmans, 2000), and MgO's barriers on GaN are 2.3 eV for holes and 0.1 for electrons, against a measured 1.2 and 2.8 (Supardan and colleagues, 2019)."], "quench_ps": 14.4, "partly_crystallised": false, "strongest_bragg_peak_of_the_cations": 0.24, "barriers_ev": {"electrons": -0.059, "holes": 2.223}, "r2scan_gap_at_one_k_point_ev": 2.439, "largest_force_left_ev_angstrom": 0.053, "structure_from_learned_potential": {"lattice_angstrom": [[9.228, 5.328, 0.0], [-9.228, 5.328, 0.0], [0.0, 0.0, 45.051]], "sites_fractional": [["Si", 0.9963, 0.4994, 0.607], ["Si", 0.1646, 0.8341, 0.6086], ["Si", 0.9933, 0.996, 0.6087], ["Si", 0.1658, 0.337, 0.61], ["Si", 0.3309, 0.6682, 0.608], ["Si", 0.3296, 0.1691, 0.6097], ["Si", 0.4973, 0.4992, 0.6101], ["Si", 0.6655, 0.8336, 0.607], ["Si", 0.5014, 0.0012, 0.6075], ["Si", 0.6642, 0.333, 0.6086], ["Si", 0.8319, 0.6629, 0.609], ["Si", 0.8332, 0.1686, 0.6081], ["C", 0.1652, 0.668, 0.5942], ["C", 0.3333, 0.0028, 0.5954], ["C", 0.1621, 0.1668, 0.5958], ["C", 0.3323, 0.5013, 0.5951], ["C", 0.4978, 0.8329, 0.594], ["C", 0.4967, 0.3332, 0.5953], ["C", 0.665, 0.665, 0.5952], ["C", 0.832, 0.0004, 0.5942], ["C", 0.6659, 0.1674, 0.5938], ["C", 0.83, 0.4983, 0.5939], ["C", 0.9972, 0.8321, 0.5944], ["C", 0.0007, 0.334, 0.5943], ["Si", 0.1665, 0.6671, 0.5524], ["Si", 0.3334, 0.001, 0.5529], ["Si", 0.1657, 0.1668, 0.5531], ["Si", 0.3331, 0.5, 0.5529], ["Si", 0.4994, 0.8331, 0.5521], ["Si", 0.4992, 0.3331, 0.553], ["Si", 0.6662, 0.6658, 0.5529], ["Si", 0.8335, 0.0002, 0.5523], ["Si", 0.6665, 0.167, 0.5523], ["Si", 0.8325, 0.4997, 0.5523], ["Si", 0.9993, 0.833, 0.5526], ["Si", 0.0004, 0.3333, 0.5525], ["C", 0.1667, 0.5, 0.5385], ["C", 0.3333, 0.8333, 0.5385], ["C", 0.1667, 1.0, 0.5385], ["C", 0.3333, 0.3333, 0.5385], ["C", 0.5, 0.6667, 0.5385], ["C", 0.5, 0.1667, 0.5385], ["C", 0.6667, 0.5, 0.5385], ["C", 0.8333, 0.8333, 0.5385], ["C", 0.6667, 1.0, 0.5385], ["C", 0.8333, 0.3333, 0.5385], ["C", 0.0, 0.6667, 0.5385], ["C", 0.0, 0.1667, 0.5385], ["Si", 0.1667, 0.5, 0.4965], ["Si", 0.3333, 0.8333, 0.4965], ["Si", 0.1667, 1.0, 0.4965], ["Si", 0.3333, 0.3333, 0.4965], ["Si", 0.5, 0.6667, 0.4965], ["Si", 0.5, 0.1667, 0.4965], ["Si", 0.6667, 0.5, 0.4965], ["Si", 0.8333, 0.8333, 0.4965], ["Si", 0.6667, 1.0, 0.4965], ["Si", 0.8333, 0.3333, 0.4965], ["Si", 0.0, 0.6667, 0.4965], ["Si", 0.0, 0.1667, 0.4965], ["C", 0.1667, 0.6667, 0.4825], ["C", 0.3333, 0.0, 0.4825], ["C", 0.1667, 0.1667, 0.4825], ["C", 0.3333, 0.5, 0.4825], ["C", 0.5, 0.8333, 0.4825], ["C", 0.5, 0.3333, 0.4825], ["C", 0.6667, 0.6667, 0.4825], ["C", 0.8333, 0.0, 0.4825], ["C", 0.6667, 0.1667, 0.4825], ["C", 0.8333, 0.5, 0.4825], ["C", 0.0, 0.8333, 0.4825], ["C", 0.0, 0.3333, 0.4825], ["Si", 0.1667, 0.6667, 0.4406], ["Si", 0.3333, 0.0, 0.4406], ["Si", 0.1667, 0.1667, 0.4406], ["Si", 0.3333, 0.5, 0.4406], ["Si", 0.5, 0.8333, 0.4406], ["Si", 0.5, 0.3333, 0.4406], ["Si", 0.6667, 0.6667, 0.4406], ["Si", 0.8333, 0.0, 0.4406], ["Si", 0.6667, 0.1667, 0.4406], ["Si", 0.8333, 0.5, 0.4406], ["Si", 0.0, 0.8333, 0.4406], ["Si", 0.0, 0.3333, 0.4406], ["C", 1.0, 0.5, 0.4268], ["C", 0.1667, 0.8333, 0.4268], ["C", 0.0, 0.0, 0.4268], ["C", 0.1667, 0.3333, 0.4268], ["C", 0.3333, 0.6667, 0.4268], ["C", 0.3333, 0.1667, 0.4268], ["C", 0.5, 0.5, 0.4268], ["C", 0.6667, 0.8333, 0.4268], ["C", 0.5, 1.0, 0.4268], ["C", 0.6667, 0.3333, 0.4268], ["C", 0.8333, 0.6667, 0.4268], ["C", 0.8333, 0.1667, 0.4268], ["Si", 1.0, 0.5, 0.3847], ["Si", 0.1667, 0.8333, 0.3847], ["Si", 0.0, 0.0, 0.3847], ["Si", 0.1667, 0.3333, 0.3847], ["Si", 0.3333, 0.6667, 0.3847], ["Si", 0.3333, 0.1667, 0.3847], ["Si", 0.5, 0.5, 0.3847], ["Si", 0.6667, 0.8333, 0.3847], ["Si", 0.5, 1.0, 0.3847], ["Si", 0.6667, 0.3333, 0.3847], ["Si", 0.8333, 0.6667, 0.3847], ["Si", 0.8333, 0.1667, 0.3847], ["C", 0.1667, 0.6667, 0.3707], ["C", 0.3333, 0.0, 0.3707], ["C", 0.1667, 0.1667, 0.3707], ["C", 0.3333, 0.5, 0.3707], ["C", 0.5, 0.8333, 0.3707], ["C", 0.5, 0.3333, 0.3707], ["C", 0.6667, 0.6667, 0.3707], ["C", 0.8333, 0.0, 0.3707], ["C", 0.6667, 0.1667, 0.3707], ["C", 0.8333, 0.5, 0.3707], ["C", 0.0, 0.8333, 0.3707], ["C", 0.0, 0.3333, 0.3707], ["H", 0.1667, 0.6667, 0.347], ["H", 0.3333, 0.0, 0.347], ["H", 0.1667, 0.1667, 0.347], ["H", 0.3333, 0.5, 0.347], ["H", 0.5, 0.8333, 0.347], ["H", 0.5, 0.3333, 0.347], ["H", 0.6667, 0.6667, 0.347], ["H", 0.8333, 0.0, 0.347], ["H", 0.6667, 0.1667, 0.347], ["H", 0.8333, 0.5, 0.347], ["H", 0.0, 0.8333, 0.347], ["H", 0.0, 0.3333, 0.347], ["Si", 1.0, 0.5042, 0.0], ["Si", 0.1692, 0.8361, 0.9987], ["Si", 0.004, 0.0095, 0.9998], ["Si", 0.1681, 0.3398, 0.9997], ["Si", 0.3356, 0.6691, 0.001], ["Si", 0.3355, 0.1687, 0.0003], ["Si", 0.5034, 0.5028, 0.0], ["Si", 0.6708, 0.8369, 0.0007], ["Si", 0.5, 0.0035, 0.0015], ["Si", 0.6675, 0.3349, 0.9993], ["Si", 0.8341, 0.6752, 0.9983], ["Si", 0.834, 0.172, 0.0004], ["C", 0.168, 0.6689, 0.0137], ["C", 0.3333, 0.0008, 0.0146], ["C", 0.1698, 0.1735, 0.0135], ["C", 0.3354, 0.5026, 0.0137], ["C", 0.5022, 0.8365, 0.014], ["C", 0.5027, 0.336, 0.014], ["C", 0.6684, 0.6702, 0.0143], ["C", 0.8354, 0.0048, 0.014], ["C", 0.6671, 0.1695, 0.0143], ["C", 0.8331, 0.5052, 0.0125], ["C", 0.0026, 0.8391, 0.0127], ["C", 0.0012, 0.3378, 0.0143], ["Si", 0.1667, 0.667, 0.0557], ["Si", 0.3329, 0.9998, 0.056], ["Si", 0.1671, 0.1679, 0.0556], ["Si", 0.3334, 0.5, 0.0558], ["Si", 0.5003, 0.8338, 0.0561], ["Si", 0.5007, 0.3338, 0.0557], ["Si", 0.6673, 0.6672, 0.0559], ["Si", 0.8338, 0.0008, 0.0559], ["Si", 0.6667, 0.1673, 0.0561], ["Si", 0.833, 0.501, 0.0552], ["Si", 0.0004, 0.8343, 0.0552], ["Si", 0.0003, 0.3341, 0.0559], ["C", 0.1667, 0.5, 0.0697], ["C", 0.3333, 0.8333, 0.0697], ["C", 0.1667, 1.0, 0.0697], ["C", 0.3333, 0.3333, 0.0697], ["C", 0.5, 0.6667, 0.0697], ["C", 0.5, 0.1667, 0.0697], ["C", 0.6667, 0.5, 0.0697], ["C", 0.8333, 0.8333, 0.0697], ["C", 0.6667, 1.0, 0.0697], ["C", 0.8333, 0.3333, 0.0697], ["C", 0.0, 0.6667, 0.0697], ["C", 0.0, 0.1667, 0.0697], ["Si", 0.1667, 0.5, 0.1118], ["Si", 0.3333, 0.8333, 0.1118], ["Si", 0.1667, 1.0, 0.1118], ["Si", 0.3333, 0.3333, 0.1118], ["Si", 0.5, 0.6667, 0.1118], ["Si", 0.5, 0.1667, 0.1118], ["Si", 0.6667, 0.5, 0.1118], ["Si", 0.8333, 0.8333, 0.1118], ["Si", 0.6667, 1.0, 0.1118], ["Si", 0.8333, 0.3333, 0.1118], ["Si", 0.0, 0.6667, 0.1118], ["Si", 0.0, 0.1667, 0.1118], ["C", 0.1667, 0.6667, 0.1258], ["C", 0.3333, 0.0, 0.1258], ["C", 0.1667, 0.1667, 0.1258], ["C", 0.3333, 0.5, 0.1258], ["C", 0.5, 0.8333, 0.1258], ["C", 0.5, 0.3333, 0.1258], ["C", 0.6667, 0.6667, 0.1258], ["C", 0.8333, 0.0, 0.1258], ["C", 0.6667, 0.1667, 0.1258], ["C", 0.8333, 0.5, 0.1258], ["C", 0.0, 0.8333, 0.1258], ["C", 0.0, 0.3333, 0.1258], ["Si", 0.1667, 0.6667, 0.1677], ["Si", 0.3333, 0.0, 0.1677], ["Si", 0.1667, 0.1667, 0.1677], ["Si", 0.3333, 0.5, 0.1677], ["Si", 0.5, 0.8333, 0.1677], ["Si", 0.5, 0.3333, 0.1677], ["Si", 0.6667, 0.6667, 0.1677], ["Si", 0.8333, 0.0, 0.1677], ["Si", 0.6667, 0.1667, 0.1677], ["Si", 0.8333, 0.5, 0.1677], ["Si", 0.0, 0.8333, 0.1677], ["Si", 0.0, 0.3333, 0.1677], ["C", 1.0, 0.5, 0.1815], ["C", 0.1667, 0.8333, 0.1815], ["C", 0.0, 0.0, 0.1815], ["C", 0.1667, 0.3333, 0.1815], ["C", 0.3333, 0.6667, 0.1815], ["C", 0.3333, 0.1667, 0.1815], ["C", 0.5, 0.5, 0.1815], ["C", 0.6667, 0.8333, 0.1815], ["C", 0.5, 1.0, 0.1815], ["C", 0.6667, 0.3333, 0.1815], ["C", 0.8333, 0.6667, 0.1815], ["C", 0.8333, 0.1667, 0.1815], ["Si", 1.0, 0.5, 0.2236], ["Si", 0.1667, 0.8333, 0.2236], ["Si", 0.0, 0.0, 0.2236], ["Si", 0.1667, 0.3333, 0.2236], ["Si", 0.3333, 0.6667, 0.2236], ["Si", 0.3333, 0.1667, 0.2236], ["Si", 0.5, 0.5, 0.2236], ["Si", 0.6667, 0.8333, 0.2236], ["Si", 0.5, 1.0, 0.2236], ["Si", 0.6667, 0.3333, 0.2236], ["Si", 0.8333, 0.6667, 0.2236], ["Si", 0.8333, 0.1667, 0.2236], ["C", 0.1667, 0.6667, 0.2376], ["C", 0.3333, 0.0, 0.2376], ["C", 0.1667, 0.1667, 0.2376], ["C", 0.3333, 0.5, 0.2376], ["C", 0.5, 0.8333, 0.2376], ["C", 0.5, 0.3333, 0.2376], ["C", 0.6667, 0.6667, 0.2376], ["C", 0.8333, 0.0, 0.2376], ["C", 0.6667, 0.1667, 0.2376], ["C", 0.8333, 0.5, 0.2376], ["C", 0.0, 0.8333, 0.2376], ["C", 0.0, 0.3333, 0.2376], ["H", 0.1667, 0.6667, 0.2613], ["H", 0.3333, 0.0, 0.2613], ["H", 0.1667, 0.1667, 0.2613], ["H", 0.3333, 0.5, 0.2613], ["H", 0.5, 0.8333, 0.2613], ["H", 0.5, 0.3333, 0.2613], ["H", 0.6667, 0.6667, 0.2613], ["H", 0.8333, 0.0, 0.2613], ["H", 0.6667, 0.1667, 0.2613], ["H", 0.8333, 0.5, 0.2613], ["H", 0.0, 0.8333, 0.2613], ["H", 0.0, 0.3333, 0.2613], ["O", 0.8305, 0.1719, 0.644], ["Zr", 0.9941, 0.5145, 0.7374], ["O", 0.0816, 0.194, 0.8074], ["O", 0.9986, 0.5011, 0.6429], ["O", 0.7597, 0.3923, 0.8563], ["O", 0.0706, 0.8907, 0.9095], ["O", 0.065, 0.6442, 0.6937], ["Ga", 0.3948, 0.6896, 0.8925], ["O", 0.6426, 0.1605, 0.7], ["Ga", 0.8802, 0.6186, 0.6807], ["O", 0.1676, 0.2188, 0.7057], ["O", 0.8285, 0.6948, 0.9621], ["Ga", 0.8263, 0.3574, 0.9339], ["O", 0.9041, 0.6627, 0.8434], ["O", 0.1595, 0.3505, 0.9625], ["O", 0.214, 0.8948, 0.8597], ["O", 0.5714, 0.2252, 0.7513], ["Ga", 0.2093, 0.8437, 0.9236], ["O", 0.8435, 0.0291, 0.6959], ["Ga", 0.5121, 0.8424, 0.9482], ["Zr", 0.6024, 0.5165, 0.9251], ["O", 0.3023, 0.9676, 0.7466], ["O", 0.3068, 0.1689, 0.6467], ["Ga", 0.1536, 0.5164, 0.9402], ["O", 0.9991, 0.3552, 0.9189], ["Ga", 0.7055, 0.0698, 0.8296], ["Zr", 0.8924, 0.859, 0.9305], ["O", 0.2645, 0.422, 0.8484], ["Zr", 0.8946, 0.4619, 0.8197], ["O", 0.8705, 0.0346, 0.9166], ["O", 0.4198, 0.2248, 0.7025], ["Ga", 0.2606, 0.1197, 0.7272], ["O", 0.5784, 0.466, 0.8741], ["O", 0.3438, 0.6732, 0.9639], ["O", 0.7959, 0.4764, 0.7104], ["O", 0.4159, 0.538, 0.9057], ["O", 0.7499, 0.2363, 0.8095], ["O", 0.5498, 0.8667, 0.9081], ["O", 0.9835, 0.9804, 0.646], ["O", 0.3402, 0.1597, 0.9651], ["Zr", 0.1387, 0.5038, 0.6723], ["Zr", 0.4938, 0.6574, 0.7268], ["Ga", 0.8814, 0.8021, 0.7375], ["O", 0.6664, 0.3206, 0.9626], ["O", 0.5184, 0.0003, 0.6445], ["O", 0.8326, 0.1179, 0.8619], ["Zr", 0.5149, 0.0151, 0.7301], ["O", 0.0485, 0.0145, 0.854], ["Ga", 0.9915, 0.1951, 0.9412], ["O", 0.7072, 0.9306, 0.808], ["O", 0.8385, 0.1864, 0.9643], ["O", 0.9491, 0.9948, 0.7535], ["O", 0.5483, 0.0532, 0.853], ["O", 0.8275, 0.6559, 0.645], ["Ga", 0.1873, 0.7989, 0.7774], ["Ga", 0.724, 0.0494, 0.8971], ["O", 0.9938, 0.3709, 0.7027], ["O", 0.181, 0.224, 0.891], ["Ga", 0.3688, 0.3823, 0.876], ["Ga", 0.6024, 0.3514, 0.7186], ["O", 0.1649, 0.8442, 0.6446], ["Ga", 0.7346, 0.2462, 0.7696], ["O", 0.5132, 0.5065, 0.9643], ["O", 0.6618, 0.3244, 0.6447], ["O", 0.5153, 0.8418, 0.7501], ["O", 0.1991, 0.6767, 0.7452], ["O", 0.3753, 0.2052, 0.861], ["O", 0.4982, 0.9986, 0.9641], ["Ga", 0.4745, 0.1498, 0.9413], ["O", 0.7478, 0.0992, 0.7504], ["Zr", 0.0625, 0.2208, 0.8528], ["O", 0.751, 0.7094, 0.9024], ["Zr", 0.2448, 0.5829, 0.8205], ["O", 0.4834, 0.4833, 0.6462], ["O", 0.3685, 0.7255, 0.8545], ["O", 0.3827, 0.8707, 0.6977], ["Zr", 0.3611, 0.368, 0.6809], ["O", 0.3565, 0.0217, 0.9105], ["O", 0.0019, 0.0295, 0.9635], ["Ga", 0.48, 0.8303, 0.6664], ["O", 0.102, 0.9009, 0.7991], ["O", 0.3293, 0.6771, 0.6452], ["O", 0.0404, 0.3448, 0.7565], ["O", 0.2395, 0.199, 0.7633], ["O", 0.5259, 0.486, 0.7152], ["Ga", 0.1959, 0.8145, 0.7152], ["O", 0.086, 0.6264, 0.8038], ["Ga", 0.0469, 0.8526, 0.8385], ["Zr", 0.571, 0.2513, 0.8765], ["O", 0.5016, 0.3018, 0.9163], ["O", 0.5833, 0.7826, 0.6936], ["O", 0.232, 0.6802, 0.9138], ["O", 0.3136, 0.5258, 0.6986], ["O", 0.7925, 0.4954, 0.9137], ["Ga", 0.3705, 0.8995, 0.8417], ["O", 0.3188, 0.52, 0.7866], ["O", 0.0061, 0.736, 0.7469], ["O", 0.6783, 0.1863, 0.9111], ["O", 0.1694, 0.8294, 0.9631], ["O", 0.8519, 0.767, 0.6969], ["Ga", 0.7851, 0.5729, 0.8754], ["O", 0.0354, 0.4073, 0.8349], ["O", 0.6963, 0.747, 0.7519], ["O", 0.1511, 0.9579, 0.7017], ["O", 0.6685, 0.8388, 0.964], ["O", 0.3399, 0.8256, 0.8041], ["O", 0.6601, 0.8402, 0.6433], ["Ga", 0.0833, 0.0492, 0.7845], ["Ga", 0.2115, 0.0569, 0.8824], ["Ga", 0.701, 0.9141, 0.7684], ["O", 0.1765, 0.3594, 0.6471], ["Ga", 0.797, 0.874, 0.6726], ["O", 0.9989, 0.5063, 0.9633], ["Zr", 0.9712, 0.1797, 0.7212], ["Ga", 0.1555, 0.994, 0.6622], ["O", 0.851, 0.4454, 0.7725], ["Ga", 0.1856, 0.3365, 0.7768], ["Ga", 0.6805, 0.1788, 0.6614]]}, "structure_after_r2scan": {"lattice_angstrom": [[9.228, 5.328, 0.0], [-9.228, 5.328, 0.0], [0.0, 0.0, 45.051]], "sites_fractional": [["Si", 0.9959, 0.4976, 0.6071], ["Si", 0.1639, 0.8315, 0.6083], ["Si", 0.993, 0.9934, 0.6085], ["Si", 0.1652, 0.3342, 0.6094], ["Si", 0.3307, 0.6657, 0.6078], ["Si", 0.3288, 0.1664, 0.6097], ["Si", 0.4968, 0.4967, 0.6099], ["Si", 0.6652, 0.832, 0.6069], ["Si", 0.4997, 0.9977, 0.6074], ["Si", 0.6635, 0.3301, 0.6087], ["Si", 0.8315, 0.661, 0.6088], ["Si", 0.833, 0.1663, 0.6079], ["C", 0.1647, 0.6657, 0.5943], ["C", 0.3325, 0.0006, 0.5953], ["C", 0.1619, 0.1646, 0.5957], ["C", 0.3322, 0.4993, 0.595], ["C", 0.4973, 0.8306, 0.5939], ["C", 0.4966, 0.331, 0.5954], ["C", 0.6646, 0.6634, 0.5953], ["C", 0.8318, 0.9986, 0.5941], ["C", 0.6649, 0.1648, 0.5939], ["C", 0.8294, 0.4961, 0.594], ["C", 0.9968, 0.8298, 0.5942], ["C", 1.0, 0.3323, 0.5942], ["Si", 0.1663, 0.6666, 0.5524], ["Si", 0.3334, 0.0007, 0.5528], ["Si", 0.1656, 0.1664, 0.553], ["Si", 0.3331, 0.4998, 0.5528], ["Si", 0.4993, 0.8326, 0.5521], ["Si", 0.4991, 0.3326, 0.553], ["Si", 0.6661, 0.6655, 0.5529], ["Si", 0.8335, 0.9999, 0.5523], ["Si", 0.6663, 0.1666, 0.5523], ["Si", 0.8324, 0.4992, 0.5524], ["Si", 0.9992, 0.8325, 0.5526], ["Si", 0.0003, 0.333, 0.5525], ["C", 0.1667, 0.5, 0.5385], ["C", 0.3333, 0.8333, 0.5385], ["C", 0.1667, 1.0, 0.5385], ["C", 0.3333, 0.3333, 0.5385], ["C", 0.5, 0.6667, 0.5385], ["C", 0.5, 0.1667, 0.5385], ["C", 0.6667, 0.5, 0.5385], ["C", 0.8333, 0.8333, 0.5385], ["C", 0.6667, 1.0, 0.5385], ["C", 0.8333, 0.3333, 0.5385], ["C", 0.0, 0.6667, 0.5385], ["C", 0.0, 0.1667, 0.5385], ["Si", 0.1667, 0.5, 0.4965], ["Si", 0.3333, 0.8333, 0.4965], ["Si", 0.1667, 1.0, 0.4965], ["Si", 0.3333, 0.3333, 0.4965], ["Si", 0.5, 0.6667, 0.4965], ["Si", 0.5, 0.1667, 0.4965], ["Si", 0.6667, 0.5, 0.4965], ["Si", 0.8333, 0.8333, 0.4965], ["Si", 0.6667, 1.0, 0.4965], ["Si", 0.8333, 0.3333, 0.4965], ["Si", 0.0, 0.6667, 0.4965], ["Si", 0.0, 0.1667, 0.4965], ["C", 0.1667, 0.6667, 0.4825], ["C", 0.3333, 0.0, 0.4825], ["C", 0.1667, 0.1667, 0.4825], ["C", 0.3333, 0.5, 0.4825], ["C", 0.5, 0.8333, 0.4825], ["C", 0.5, 0.3333, 0.4825], ["C", 0.6667, 0.6667, 0.4825], ["C", 0.8333, 0.0, 0.4825], ["C", 0.6667, 0.1667, 0.4825], ["C", 0.8333, 0.5, 0.4825], ["C", 0.0, 0.8333, 0.4825], ["C", 0.0, 0.3333, 0.4825], ["Si", 0.1667, 0.6667, 0.4406], ["Si", 0.3333, 0.0, 0.4406], ["Si", 0.1667, 0.1667, 0.4406], ["Si", 0.3333, 0.5, 0.4406], ["Si", 0.5, 0.8333, 0.4406], ["Si", 0.5, 0.3333, 0.4406], ["Si", 0.6667, 0.6667, 0.4406], ["Si", 0.8333, 0.0, 0.4406], ["Si", 0.6667, 0.1667, 0.4406], ["Si", 0.8333, 0.5, 0.4406], ["Si", 0.0, 0.8333, 0.4406], ["Si", 0.0, 0.3333, 0.4406], ["C", 1.0, 0.5, 0.4268], ["C", 0.1667, 0.8333, 0.4268], ["C", 0.0, 0.0, 0.4268], ["C", 0.1667, 0.3333, 0.4268], ["C", 0.3333, 0.6667, 0.4268], ["C", 0.3333, 0.1667, 0.4268], ["C", 0.5, 0.5, 0.4268], ["C", 0.6667, 0.8333, 0.4268], ["C", 0.5, 1.0, 0.4268], ["C", 0.6667, 0.3333, 0.4268], ["C", 0.8333, 0.6667, 0.4268], ["C", 0.8333, 0.1667, 0.4268], ["Si", 1.0, 0.5, 0.3847], ["Si", 0.1667, 0.8333, 0.3847], ["Si", 0.0, 0.0, 0.3847], ["Si", 0.1667, 0.3333, 0.3847], ["Si", 0.3333, 0.6667, 0.3847], ["Si", 0.3333, 0.1667, 0.3847], ["Si", 0.5, 0.5, 0.3847], ["Si", 0.6667, 0.8333, 0.3847], ["Si", 0.5, 1.0, 0.3847], ["Si", 0.6667, 0.3333, 0.3847], ["Si", 0.8333, 0.6667, 0.3847], ["Si", 0.8333, 0.1667, 0.3847], ["C", 0.1667, 0.6667, 0.3707], ["C", 0.3333, 0.0, 0.3707], ["C", 0.1667, 0.1667, 0.3707], ["C", 0.3333, 0.5, 0.3707], ["C", 0.5, 0.8333, 0.3707], ["C", 0.5, 0.3333, 0.3707], ["C", 0.6667, 0.6667, 0.3707], ["C", 0.8333, 0.0, 0.3707], ["C", 0.6667, 0.1667, 0.3707], ["C", 0.8333, 0.5, 0.3707], ["C", 0.0, 0.8333, 0.3707], ["C", 0.0, 0.3333, 0.3707], ["H", 0.1667, 0.6667, 0.347], ["H", 0.3333, 0.0, 0.347], ["H", 0.1667, 0.1667, 0.347], ["H", 0.3333, 0.5, 0.347], ["H", 0.5, 0.8333, 0.347], ["H", 0.5, 0.3333, 0.347], ["H", 0.6667, 0.6667, 0.347], ["H", 0.8333, 0.0, 0.347], ["H", 0.6667, 0.1667, 0.347], ["H", 0.8333, 0.5, 0.347], ["H", 0.0, 0.8333, 0.347], ["H", 0.0, 0.3333, 0.347], ["Si", 0.0008, 0.5017, 0.9998], ["Si", 0.1688, 0.833, 0.9986], ["Si", 0.004, 0.0062, 0.9999], ["Si", 0.1685, 0.3368, 1.0], ["Si", 0.3361, 0.6673, 0.0008], ["Si", 0.3348, 0.1666, 0.0004], ["Si", 0.5035, 0.5006, 0.9999], ["Si", 0.6715, 0.8349, 0.0008], ["Si", 0.5005, 0.0017, 0.0015], ["Si", 0.668, 0.3341, 0.9992], ["Si", 0.8334, 0.6706, 0.9986], ["Si", 0.8345, 0.1701, 0.0004], ["C", 0.1684, 0.6669, 0.0135], ["C", 0.3335, 0.9989, 0.0143], ["C", 0.1695, 0.1707, 0.0136], ["C", 0.3358, 0.5009, 0.0136], ["C", 0.5028, 0.8351, 0.0139], ["C", 0.5024, 0.3339, 0.0139], ["C", 0.6686, 0.6681, 0.0142], ["C", 0.836, 0.0032, 0.0139], ["C", 0.6675, 0.1682, 0.0139], ["C", 0.8343, 0.503, 0.0126], ["C", 0.0023, 0.8362, 0.0125], ["C", 0.0015, 0.3357, 0.0142], ["Si", 0.1667, 0.6665, 0.0556], ["Si", 0.333, 0.9994, 0.0559], ["Si", 0.167, 0.1675, 0.0557], ["Si", 0.3334, 0.4997, 0.0558], ["Si", 0.5003, 0.8335, 0.0561], ["Si", 0.5007, 0.3334, 0.0557], ["Si", 0.6672, 0.6668, 0.0558], ["Si", 0.8339, 0.0006, 0.0559], ["Si", 0.6667, 0.1671, 0.0559], ["Si", 0.8332, 0.5006, 0.0553], ["Si", 0.0002, 0.8337, 0.0552], ["Si", 0.0003, 0.3337, 0.0559], ["C", 0.1667, 0.5, 0.0697], ["C", 0.3333, 0.8333, 0.0697], ["C", 0.1667, 1.0, 0.0697], ["C", 0.3333, 0.3333, 0.0697], ["C", 0.5, 0.6667, 0.0697], ["C", 0.5, 0.1667, 0.0697], ["C", 0.6667, 0.5, 0.0697], ["C", 0.8333, 0.8333, 0.0697], ["C", 0.6667, 1.0, 0.0697], ["C", 0.8333, 0.3333, 0.0697], ["C", 0.0, 0.6667, 0.0697], ["C", 0.0, 0.1667, 0.0697], ["Si", 0.1667, 0.5, 0.1118], ["Si", 0.3333, 0.8333, 0.1118], ["Si", 0.1667, 1.0, 0.1118], ["Si", 0.3333, 0.3333, 0.1118], ["Si", 0.5, 0.6667, 0.1118], ["Si", 0.5, 0.1667, 0.1118], ["Si", 0.6667, 0.5, 0.1118], ["Si", 0.8333, 0.8333, 0.1118], ["Si", 0.6667, 1.0, 0.1118], ["Si", 0.8333, 0.3333, 0.1118], ["Si", 0.0, 0.6667, 0.1118], ["Si", 0.0, 0.1667, 0.1118], ["C", 0.1667, 0.6667, 0.1258], ["C", 0.3333, 0.0, 0.1258], ["C", 0.1667, 0.1667, 0.1258], ["C", 0.3333, 0.5, 0.1258], ["C", 0.5, 0.8333, 0.1258], ["C", 0.5, 0.3333, 0.1258], ["C", 0.6667, 0.6667, 0.1258], ["C", 0.8333, 0.0, 0.1258], ["C", 0.6667, 0.1667, 0.1258], ["C", 0.8333, 0.5, 0.1258], ["C", 0.0, 0.8333, 0.1258], ["C", 0.0, 0.3333, 0.1258], ["Si", 0.1667, 0.6667, 0.1677], ["Si", 0.3333, 0.0, 0.1677], ["Si", 0.1667, 0.1667, 0.1677], ["Si", 0.3333, 0.5, 0.1677], ["Si", 0.5, 0.8333, 0.1677], ["Si", 0.5, 0.3333, 0.1677], ["Si", 0.6667, 0.6667, 0.1677], ["Si", 0.8333, 0.0, 0.1677], ["Si", 0.6667, 0.1667, 0.1677], ["Si", 0.8333, 0.5, 0.1677], ["Si", 0.0, 0.8333, 0.1677], ["Si", 0.0, 0.3333, 0.1677], ["C", 1.0, 0.5, 0.1815], ["C", 0.1667, 0.8333, 0.1815], ["C", 0.0, 0.0, 0.1815], ["C", 0.1667, 0.3333, 0.1815], ["C", 0.3333, 0.6667, 0.1815], ["C", 0.3333, 0.1667, 0.1815], ["C", 0.5, 0.5, 0.1815], ["C", 0.6667, 0.8333, 0.1815], ["C", 0.5, 1.0, 0.1815], ["C", 0.6667, 0.3333, 0.1815], ["C", 0.8333, 0.6667, 0.1815], ["C", 0.8333, 0.1667, 0.1815], ["Si", 1.0, 0.5, 0.2236], ["Si", 0.1667, 0.8333, 0.2236], ["Si", 0.0, 0.0, 0.2236], ["Si", 0.1667, 0.3333, 0.2236], ["Si", 0.3333, 0.6667, 0.2236], ["Si", 0.3333, 0.1667, 0.2236], ["Si", 0.5, 0.5, 0.2236], ["Si", 0.6667, 0.8333, 0.2236], ["Si", 0.5, 1.0, 0.2236], ["Si", 0.6667, 0.3333, 0.2236], ["Si", 0.8333, 0.6667, 0.2236], ["Si", 0.8333, 0.1667, 0.2236], ["C", 0.1667, 0.6667, 0.2376], ["C", 0.3333, 0.0, 0.2376], ["C", 0.1667, 0.1667, 0.2376], ["C", 0.3333, 0.5, 0.2376], ["C", 0.5, 0.8333, 0.2376], ["C", 0.5, 0.3333, 0.2376], ["C", 0.6667, 0.6667, 0.2376], ["C", 0.8333, 0.0, 0.2376], ["C", 0.6667, 0.1667, 0.2376], ["C", 0.8333, 0.5, 0.2376], ["C", 0.0, 0.8333, 0.2376], ["C", 0.0, 0.3333, 0.2376], ["H", 0.1667, 0.6667, 0.2613], ["H", 0.3333, 0.0, 0.2613], ["H", 0.1667, 0.1667, 0.2613], ["H", 0.3333, 0.5, 0.2613], ["H", 0.5, 0.8333, 0.2613], ["H", 0.5, 0.3333, 0.2613], ["H", 0.6667, 0.6667, 0.2613], ["H", 0.8333, 0.0, 0.2613], ["H", 0.6667, 0.1667, 0.2613], ["H", 0.8333, 0.5, 0.2613], ["H", 0.0, 0.8333, 0.2613], ["H", 0.0, 0.3333, 0.2613], ["O", 0.8312, 0.1699, 0.6438], ["Zr", 0.998, 0.5072, 0.7373], ["O", 0.0829, 0.1753, 0.8071], ["O", 0.9984, 0.4995, 0.6432], ["O", 0.7651, 0.3811, 0.8554], ["O", 0.0666, 0.8688, 0.9086], ["O", 0.0671, 0.6356, 0.6938], ["Ga", 0.3982, 0.6721, 0.8937], ["O", 0.6457, 0.1278, 0.6987], ["Ga", 0.8826, 0.6069, 0.6795], ["O", 0.1718, 0.2112, 0.7049], ["O", 0.8257, 0.6809, 0.9619], ["Ga", 0.8266, 0.3382, 0.9351], ["O", 0.9135, 0.6499, 0.8441], ["O", 0.1604, 0.3427, 0.9627], ["O", 0.2238, 0.8796, 0.8591], ["O", 0.5845, 0.2194, 0.7506], ["Ga", 0.2022, 0.8207, 0.9236], ["O", 0.854, 0.016, 0.6957], ["Ga", 0.5141, 0.8373, 0.9485], ["Zr", 0.6139, 0.4976, 0.9276], ["O", 0.3073, 0.9571, 0.7466], ["O", 0.3057, 0.1643, 0.6468], ["Ga", 0.1521, 0.5005, 0.9403], ["O", 0.0013, 0.3398, 0.9188], ["Ga", 0.7167, 0.0583, 0.8293], ["Zr", 0.8944, 0.8464, 0.9306], ["O", 0.2729, 0.4028, 0.8483], ["Zr", 0.9051, 0.4504, 0.8201], ["O", 0.8707, 0.0197, 0.9165], ["O", 0.4286, 0.2197, 0.7026], ["Ga", 0.2646, 0.1112, 0.7263], ["O", 0.5851, 0.4511, 0.8749], ["O", 0.346, 0.671, 0.9637], ["O", 0.7957, 0.4643, 0.7098], ["O", 0.4187, 0.5204, 0.906], ["O", 0.7608, 0.2249, 0.8093], ["O", 0.5501, 0.853, 0.9083], ["O", 0.9834, 0.9753, 0.6456], ["O", 0.3339, 0.1562, 0.9649], ["Zr", 0.1413, 0.4978, 0.6717], ["Zr", 0.4902, 0.6499, 0.7273], ["Ga", 0.8786, 0.783, 0.7371], ["O", 0.6689, 0.3258, 0.9623], ["O", 0.5153, 0.9939, 0.6443], ["O", 0.8413, 0.103, 0.8617], ["Zr", 0.5215, 0.0064, 0.7303], ["O", 0.0595, 0.9998, 0.8533], ["Ga", 0.9918, 0.1813, 0.9416], ["O", 0.7201, 0.9215, 0.8073], ["O", 0.8389, 0.1822, 0.9638], ["O", 0.9424, 0.9738, 0.7544], ["O", 0.5604, 0.0388, 0.8537], ["O", 0.8254, 0.6518, 0.6449], ["Ga", 0.2039, 0.7887, 0.7785], ["Ga", 0.7258, 0.0339, 0.8963], ["O", 0.9961, 0.3627, 0.7024], ["O", 0.1882, 0.2063, 0.8909], ["Ga", 0.3765, 0.3671, 0.8773], ["Ga", 0.6036, 0.3539, 0.721], ["O", 0.1638, 0.8395, 0.6443], ["Ga", 0.7462, 0.2374, 0.7696], ["O", 0.5138, 0.5019, 0.9642], ["O", 0.6601, 0.319, 0.645], ["O", 0.5256, 0.8361, 0.7506], ["O", 0.2034, 0.6659, 0.7458], ["O", 0.3862, 0.1889, 0.8617], ["O", 0.4996, 0.9958, 0.9637], ["Ga", 0.4569, 0.1305, 0.9416], ["O", 0.7575, 0.0912, 0.7499], ["Zr", 0.0702, 0.2036, 0.8527], ["O", 0.7541, 0.691, 0.9034], ["Zr", 0.2533, 0.5651, 0.8216], ["O", 0.4828, 0.4795, 0.6462], ["O", 0.3764, 0.7093, 0.8555], ["O", 0.3832, 0.8546, 0.6988], ["Zr", 0.3632, 0.3603, 0.6805], ["O", 0.3498, 0.0005, 0.911], ["O", 0.0022, 0.0214, 0.9633], ["Ga", 0.4819, 0.8248, 0.6665], ["O", 0.1111, 0.8863, 0.7986], ["O", 0.3293, 0.6722, 0.6451], ["O", 0.0423, 0.3326, 0.7563], ["O", 0.2349, 0.1812, 0.7622], ["O", 0.5225, 0.4774, 0.7165], ["Ga", 0.1975, 0.8061, 0.7156], ["O", 0.0984, 0.6159, 0.8051], ["Ga", 0.0575, 0.8373, 0.8381], ["Zr", 0.5831, 0.2408, 0.8769], ["O", 0.5021, 0.2844, 0.9163], ["O", 0.5857, 0.7723, 0.6935], ["O", 0.2286, 0.6609, 0.9133], ["O", 0.3147, 0.5177, 0.6981], ["O", 0.7956, 0.474, 0.9128], ["Ga", 0.3826, 0.884, 0.8425], ["O", 0.3184, 0.5021, 0.7865], ["O", 0.007, 0.7215, 0.7456], ["O", 0.6839, 0.172, 0.9105], ["O", 0.167, 0.8241, 0.9629], ["O", 0.8539, 0.7539, 0.6965], ["Ga", 0.7901, 0.5621, 0.8756], ["O", 0.0443, 0.3917, 0.8347], ["O", 0.6943, 0.7296, 0.7512], ["O", 0.1569, 0.9509, 0.7013], ["O", 0.6714, 0.8372, 0.9641], ["O", 0.3548, 0.8148, 0.8046], ["O", 0.6594, 0.8374, 0.6432], ["Ga", 0.0837, 0.0301, 0.7841], ["Ga", 0.2202, 0.0405, 0.8822], ["Ga", 0.7164, 0.9055, 0.7676], ["O", 0.1748, 0.3544, 0.6465], ["Ga", 0.7888, 0.8551, 0.6731], ["O", 0.0005, 0.4986, 0.9629], ["Zr", 0.9727, 0.1727, 0.7202], ["Ga", 0.1522, 0.9876, 0.6619], ["O", 0.8594, 0.4371, 0.7728], ["Ga", 0.1829, 0.3188, 0.777], ["Ga", 0.6776, 0.1713, 0.6607]]}, "definitions": "The barrier for holes is the channel's valence edge less the insulator's, and that for electrons is the insulator's conduction edge less the channel's. By our own rule, the glass's valence edge passes over one filled level for every 20 anions, which in oxides usually puts it 0.2 to 0.7 eV under the highest, and with nitrogen can put it further. Its conduction edge passes over up to as many empty levels that are spread over fewer than ten atoms.", "run_times": ["r²SCAN and HSE06 on the channel's crystal (8 atoms): 8 s on 16 vCPUs (Intel Xeon).", "melt, quench and vibrations of the glass with PET-MAD, 6 runs (114 atoms): 2,698 to 2,878 s each on 4 vCPUs (AMD EPYC).", "r²SCAN relaxation of the glass in the DFT code, 6 runs (114 atoms): 90 to 799 s each on 16 vCPUs (AMD EPYC, Intel Xeon).", "levels of the glass in the DFT code, once with HSE06 and twice with dielectric-dependent PBE0, 6 runs (114 atoms): 331 to 737 s each on 16 vCPUs (AMD EPYC, Intel Xeon).", "melt and quench of the insulator on the channel with PET-MAD, 10 runs (286 atoms): 660 to 1,537 s each on 16 vCPUs (AMD EPYC, Intel Xeon).", "r²SCAN relaxation of the stack in the DFT code, 10 runs (382 atoms): 188 to 759 s each on 16 vCPUs (AMD EPYC, Intel Xeon)."]}